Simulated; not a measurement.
{"formula": "LaSc3(BO3)4", "space_group": "C2/c", "property": "elastic stiffness", "method": {"name": "r²SCAN, from the stresses under strains of about 1% with the atoms relaxed, at 0 K", "program": "dft", "known_error": "In our tests of r²SCAN on semiconductors and insulators without moments, the bulk modulus was typically 6% from the measured one (167 crystals), and the shear modulus 4%, mostly too high (57)."}, "notes": ["The constants are the independent ones, in Voigt's notation, with x along a and y in the plane of a and b.", "The first three moduli are a polycrystal's, as Hill's means of Reuss's and Voigt's bounds, and they give the sound speeds and the Debye temperature. The hydrostatic bulk modulus is a single crystal's, in the limit of zero pressure. The minimum conductivity is Cahill's estimate of what vibrations alone would carry in the same solid fully disordered, at high temperature, and isn't the crystal's.", "An elastically stable crystal can still have unstable vibrations.", "The remaining notes are on the crystal's structure and ground state.", "The gap in r²SCAN is typically 20 to 30% too narrow, by our tests."], "structure": {"cell": {"a": 7.732, "b": 9.886, "c": 12.071, "beta": 105.33}, "sites": [["La", "4e", 0, 0.0372, 0.25], ["Sc", "4e", 0, 0.575, 0.25], ["Sc", "8f", 0.0487, 0.2509, 0.5258], ["B", "8f", 0.2014, 0.3056, 0.2258], ["B", "8f", 0.246, 0.025, 0.0002], ["O", "8f", 0.0684, 0.24, 0.1468], ["O", "8f", 0.0994, 0.0922, 0.9334], ["O", "8f", 0.11, 0.4062, 0.9313], ["O", "8f", 0.1634, 0.2716, 0.7061], ["O", "8f", 0.2025, 0.4428, 0.2417], ["O", "8f", 0.245, 0.1145, 0.4934]], "relaxed_in": "r²SCAN", "starting_structure": "a measured one from the Crystallography Open Database"}, "values": {"bulk_modulus_GPa": 154, "shear_modulus_GPa": 51.6, "young_modulus_GPa": 139, "poisson_ratio": 0.35, "elastically_stable": true, "elastic_constants_GPa": {"C11": 170, "C12": 159, "C13": 113, "C22": 312, "C23": 105, "C33": 227, "C44": 32.4, "C55": 61.1, "C66": 92.1, "C15": 6.7, "C25": 21.2, "C35": 32.7, "C46": 11.3}, "density_g_per_cm3": 3.8, "hydrostatic_bulk_modulus_GPa": 146, "bulk_modulus_bounds_GPa": [146, 163], "shear_modulus_bounds_GPa": [44.0, 59.3], "universal_anisotropy_index": 1.9, "bulk_over_shear_modulus": 2.98, "young_moduli_along_x_y_z_GPa": [68.4, 160, 139], "linear_compressibilities_along_x_y_z_per_TPa": [3.68, 0.59, 2.59], "longitudinal_sound_speed_km_per_s": 7.66, "transverse_sound_speed_km_per_s": 3.69, "mean_sound_speed_km_per_s": 4.14, "debye_temperature_K": 553, "minimum_lattice_thermal_conductivity_W_per_m_K": 1.7}, "measured": ["Measured: density 3.8 g/cm³ (monoclinic, single crystal, undoped)."], "ground_state": {"method": "r²SCAN", "program": "dft", "energy_above_hull_meV_per_atom": 0, "magnetic_order": "none"}, "run_times": {"this_property": ["r²SCAN relaxation in a fixed cell for the elastic constants, 9 runs (40 atoms, 45 k-points): from 16 s (3 steps) to 49 s (7 steps) on 16 vCPUs (AMD EPYC), summing to 5.0 min."]}}